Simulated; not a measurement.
{"series": "Core levels of the products of the adsorption of Ti(NMe2)4 on β-Si₃N₄(0001)", "what_changes": "how the surface is ended", "about": "These values are gathered from the members' own records, and the series may have further members that aren't given here. A pair of members is compared in the methods that have both. The methods disagree on it if two put it in opposite orders, each by more than any stated margin, and it's otherwise too close to tell if one is within that margin. Signs are counted likewise. A percentage is null where the mean size is within the margin. Agreement between methods doesn't show that they're right.", "quantities": [{"quantity": "Ti 2p3/2 binding energy from the clean face's vacuum level, in eV", "methods_and_checks": ["Plane-wave PAW DFT in VASP 6.6.1, as the difference of total energies with and without a core hole, corrected on a surface for the hole's periodic images. Each functional takes the same structure, which r²SCAN+rVV10 in our DFT code relaxed, mostly from a learned potential's proposal. Each element's binding energies are tied to one measured line, so the functionals' agreement on their size shows little, and it's their changes between members that test them. The runs have a frozen core, and on our test molecules r²SCAN's 2p shifts of Al, Si, P and S were on average 6 to 7% larger than all-electron PySCF's, by up to 0.6 eV, and some metals' were off by as large a share or more. A small shift whose initial- and final-state parts nearly cancel can be off by a larger one. A member with unlike atoms of an element gives the sort that its note names. Unless the quantity names an element, that atom can be of another element from one member to the next, as the one that binds comes first. Outside metals each face has its own zero, its vacuum level, so a change of binding energy between faces includes that of their potentials, and spectra wouldn't show it as it stands. Members can differ in their site and coverage, and their own records have the known errors."], "members": [{"member": "bare β-Si₃N₄(0001)", "note": "2p3/2 of Ti in C6H18N3Ti, bonded to 3 N, and to 3 N of the surface; its own record has a doubt; its sort is unchecked against measurements. Its energy was slow to settle, probably as electrons drifted into a level that the hole pulls down, so every functional's value may include some or all of that transfer.", "r²SCAN": 462.31, "HSE06": 462.48, "PBEsol": 461.96}, {"member": "β-Si₃N₄(0001) with 6.0 OH and 6.0 NH per nm²", "note": "2p3/2 of Ti in C8H25N4Ti, bonded to 4 N, and to O of the surface; its sort is unchecked against measurements", "r²SCAN": 461.23, "HSE06": 461.24, "PBEsol": 460.91}], "agreement": {"margin": 0.1, "all methods": {"on_each_member's_sign": {"agree": 2, "disagree": 0}, "on_each_pair's_order": {"agree": 1, "disagree": 0}}, "HSE06 against r²SCAN": {"on_each_member's_sign": {"agree": 2, "disagree": 0}, "on_each_pair's_order": {"agree": 1, "disagree": 0}, "mean_difference": 0.09, "mean_absolute_difference_as_percent_of_the_mean_size": 0.0, "mean_absolute_difference_in_changes_between_members_as_percent_of_their_mean_size": 14.8}, "PBEsol against r²SCAN": {"on_each_member's_sign": {"agree": 2, "disagree": 0}, "on_each_pair's_order": {"agree": 1, "disagree": 0}, "mean_difference": -0.335, "mean_absolute_difference_as_percent_of_the_mean_size": 0.1, "mean_absolute_difference_in_changes_between_members_as_percent_of_their_mean_size": 2.8}}}, {"quantity": "shift from free Ti(NMe2)4's Ti bonded to 4 N, in eV", "methods_and_checks": ["Plane-wave PAW DFT in VASP 6.6.1, as the difference of total energies with and without a core hole, corrected on a surface for the hole's periodic images. Each functional takes the same structure, which r²SCAN+rVV10 in our DFT code relaxed, mostly from a learned potential's proposal. Each element's binding energies are tied to one measured line, so the functionals' agreement on their size shows little, and it's their changes between members that test them. The runs have a frozen core, and on our test molecules r²SCAN's 2p shifts of Al, Si, P and S were on average 6 to 7% larger than all-electron PySCF's, by up to 0.6 eV, and some metals' were off by as large a share or more. A small shift whose initial- and final-state parts nearly cancel can be off by a larger one. A member with unlike atoms of an element gives the sort that its note names. Unless the quantity names an element, that atom can be of another element from one member to the next, as the one that binds comes first. Outside metals each face has its own zero, its vacuum level, so a change of binding energy between faces includes that of their potentials, and spectra wouldn't show it as it stands. Members can differ in their site and coverage, and their own records have the known errors."], "members": [{"member": "bare β-Si₃N₄(0001)", "note": "2p3/2 of Ti in C6H18N3Ti, bonded to 3 N, and to 3 N of the surface; counted from free Ti(NMe2)4's Ti bonded to 4 N; its own record has a doubt; its sort is unchecked against measurements. Its energy was slow to settle, probably as electrons drifted into a level that the hole pulls down, so every functional's value may include some or all of that transfer.", "r²SCAN": 1.74, "HSE06": 1.92, "PBEsol": 1.65}, {"member": "β-Si₃N₄(0001) with 6.0 OH and 6.0 NH per nm²", "note": "2p3/2 of Ti in C8H25N4Ti, bonded to 4 N, and to O of the surface; counted from free Ti(NMe2)4's Ti bonded to 4 N; its sort is unchecked against measurements", "r²SCAN": 0.66, "HSE06": 0.67, "PBEsol": 0.61}], "agreement": {"margin": 0.1, "all methods": {"on_each_member's_sign": {"agree": 2, "disagree": 0}, "on_each_pair's_order": {"agree": 1, "disagree": 0}}, "HSE06 against r²SCAN": {"on_each_member's_sign": {"agree": 2, "disagree": 0}, "on_each_pair's_order": {"agree": 1, "disagree": 0}, "mean_difference": 0.095, "mean_absolute_difference_as_percent_of_the_mean_size": 7.9, "mean_absolute_difference_in_changes_between_members_as_percent_of_their_mean_size": 15.7}, "PBEsol against r²SCAN": {"on_each_member's_sign": {"agree": 2, "disagree": 0}, "on_each_pair's_order": {"agree": 1, "disagree": 0}, "mean_difference": -0.07, "mean_absolute_difference_as_percent_of_the_mean_size": 5.8, "mean_absolute_difference_in_changes_between_members_as_percent_of_their_mean_size": 3.7}}}, {"quantity": "N 1s binding energy from the clean face's vacuum level, in eV", "methods_and_checks": ["Plane-wave PAW DFT in VASP 6.6.1, as the difference of total energies with and without a core hole, corrected on a surface for the hole's periodic images. Each functional takes the same structure, which r²SCAN+rVV10 in our DFT code relaxed, mostly from a learned potential's proposal. Each element's binding energies are tied to one measured line, so the functionals' agreement on their size shows little, and it's their changes between members that test them. The runs have a frozen core, and on our test molecules r²SCAN's 2p shifts of Al, Si, P and S were on average 6 to 7% larger than all-electron PySCF's, by up to 0.6 eV, and some metals' were off by as large a share or more. A small shift whose initial- and final-state parts nearly cancel can be off by a larger one. A member with unlike atoms of an element gives the sort that its note names. Unless the quantity names an element, that atom can be of another element from one member to the next, as the one that binds comes first. Outside metals each face has its own zero, its vacuum level, so a change of binding energy between faces includes that of their potentials, and spectra wouldn't show it as it stands. Members can differ in their site and coverage, and their own records have the known errors."], "members": [{"member": "bare β-Si₃N₄(0001)", "note": "1s of N in C6H18N3Ti, bonded to 2 C and Ti, and to Si of the surface; its sort is unchecked against measurements", "r²SCAN": 404.47, "HSE06": 404.55, "PBEsol": 404.62}, {"member": "β-Si₃N₄(0001) with 6.0 OH and 6.0 NH per nm²", "note": "1s of N in C8H25N4Ti, bonded to 2 C and Ti; its sort is unchecked against measurements", "r²SCAN": 402.91, "HSE06": 402.94, "PBEsol": 403.05}], "agreement": {"margin": 0.1, "all methods": {"on_each_member's_sign": {"agree": 2, "disagree": 0}, "on_each_pair's_order": {"agree": 1, "disagree": 0}}, "HSE06 against r²SCAN": {"on_each_member's_sign": {"agree": 2, "disagree": 0}, "on_each_pair's_order": {"agree": 1, "disagree": 0}, "mean_difference": 0.055, "mean_absolute_difference_as_percent_of_the_mean_size": 0.0, "mean_absolute_difference_in_changes_between_members_as_percent_of_their_mean_size": 3.2}, "PBEsol against r²SCAN": {"on_each_member's_sign": {"agree": 2, "disagree": 0}, "on_each_pair's_order": {"agree": 1, "disagree": 0}, "mean_difference": 0.145, "mean_absolute_difference_as_percent_of_the_mean_size": 0.0, "mean_absolute_difference_in_changes_between_members_as_percent_of_their_mean_size": 0.6}}}, {"quantity": "shift from free Ti(NMe2)4's N bonded to 2 C and Ti, in eV", "methods_and_checks": ["Plane-wave PAW DFT in VASP 6.6.1, as the difference of total energies with and without a core hole, corrected on a surface for the hole's periodic images. Each functional takes the same structure, which r²SCAN+rVV10 in our DFT code relaxed, mostly from a learned potential's proposal. Each element's binding energies are tied to one measured line, so the functionals' agreement on their size shows little, and it's their changes between members that test them. The runs have a frozen core, and on our test molecules r²SCAN's 2p shifts of Al, Si, P and S were on average 6 to 7% larger than all-electron PySCF's, by up to 0.6 eV, and some metals' were off by as large a share or more. A small shift whose initial- and final-state parts nearly cancel can be off by a larger one. A member with unlike atoms of an element gives the sort that its note names. Unless the quantity names an element, that atom can be of another element from one member to the next, as the one that binds comes first. Outside metals each face has its own zero, its vacuum level, so a change of binding energy between faces includes that of their potentials, and spectra wouldn't show it as it stands. Members can differ in their site and coverage, and their own records have the known errors."], "members": [{"member": "bare β-Si₃N₄(0001)", "note": "1s of N in C6H18N3Ti, bonded to 2 C and Ti, and to Si of the surface; counted from free Ti(NMe2)4's N bonded to 2 C and Ti; its sort is unchecked against measurements", "r²SCAN": 1.63, "HSE06": 1.65, "PBEsol": 1.62}, {"member": "β-Si₃N₄(0001) with 6.0 OH and 6.0 NH per nm²", "note": "1s of N in C8H25N4Ti, bonded to 2 C and Ti; counted from free Ti(NMe2)4's N bonded to 2 C and Ti; its sort is unchecked against measurements", "r²SCAN": 0.07, "HSE06": 0.05, "PBEsol": 0.05}], "agreement": {"margin": 0.1, "all methods": {"on_each_member's_sign": {"agree": 1, "disagree": 0, "too_close_to_tell": 1}, "on_each_pair's_order": {"agree": 1, "disagree": 0}}, "HSE06 against r²SCAN": {"on_each_member's_sign": {"agree": 1, "disagree": 0, "too_close_to_tell": 1}, "on_each_pair's_order": {"agree": 1, "disagree": 0}, "mean_difference": 0.0, "mean_absolute_difference_as_percent_of_the_mean_size": 2.4, "mean_absolute_difference_in_changes_between_members_as_percent_of_their_mean_size": 2.6}, "PBEsol against r²SCAN": {"on_each_member's_sign": {"agree": 1, "disagree": 0, "too_close_to_tell": 1}, "on_each_pair's_order": {"agree": 1, "disagree": 0}, "mean_difference": -0.015, "mean_absolute_difference_as_percent_of_the_mean_size": 1.8, "mean_absolute_difference_in_changes_between_members_as_percent_of_their_mean_size": 0.6}}}, {"quantity": "C 1s binding energy from the clean face's vacuum level, in eV", "methods_and_checks": ["Plane-wave PAW DFT in VASP 6.6.1, as the difference of total energies with and without a core hole, corrected on a surface for the hole's periodic images. Each functional takes the same structure, which r²SCAN+rVV10 in our DFT code relaxed, mostly from a learned potential's proposal. Each element's binding energies are tied to one measured line, so the functionals' agreement on their size shows little, and it's their changes between members that test them. The runs have a frozen core, and on our test molecules r²SCAN's 2p shifts of Al, Si, P and S were on average 6 to 7% larger than all-electron PySCF's, by up to 0.6 eV, and some metals' were off by as large a share or more. A small shift whose initial- and final-state parts nearly cancel can be off by a larger one. A member with unlike atoms of an element gives the sort that its note names. Unless the quantity names an element, that atom can be of another element from one member to the next, as the one that binds comes first. Outside metals each face has its own zero, its vacuum level, so a change of binding energy between faces includes that of their potentials, and spectra wouldn't show it as it stands. Members can differ in their site and coverage, and their own records have the known errors."], "members": [{"member": "bare β-Si₃N₄(0001)", "note": "1s of C in C6H18N3Ti, bonded to 3 H and N; its sort is unchecked against measurements", "r²SCAN": 291.1, "HSE06": 291.13, "PBEsol": 291.07}, {"member": "β-Si₃N₄(0001) with 6.0 OH and 6.0 NH per nm²", "note": "1s of C in C8H25N4Ti, bonded to 3 H and N; its sort is unchecked against measurements", "r²SCAN": 290.76, "HSE06": 290.78, "PBEsol": 290.72}], "agreement": {"margin": 0.1, "all methods": {"on_each_member's_sign": {"agree": 2, "disagree": 0}, "on_each_pair's_order": {"agree": 1, "disagree": 0}}, "HSE06 against r²SCAN": {"on_each_member's_sign": {"agree": 2, "disagree": 0}, "on_each_pair's_order": {"agree": 1, "disagree": 0}, "mean_difference": 0.025, "mean_absolute_difference_as_percent_of_the_mean_size": 0.0, "mean_absolute_difference_in_changes_between_members_as_percent_of_their_mean_size": 2.9}, "PBEsol against r²SCAN": {"on_each_member's_sign": {"agree": 2, "disagree": 0}, "on_each_pair's_order": {"agree": 1, "disagree": 0}, "mean_difference": -0.035, "mean_absolute_difference_as_percent_of_the_mean_size": 0.0, "mean_absolute_difference_in_changes_between_members_as_percent_of_their_mean_size": 2.9}}}, {"quantity": "shift from free Ti(NMe2)4's C bonded to 3 H and N, in eV", "methods_and_checks": ["Plane-wave PAW DFT in VASP 6.6.1, as the difference of total energies with and without a core hole, corrected on a surface for the hole's periodic images. Each functional takes the same structure, which r²SCAN+rVV10 in our DFT code relaxed, mostly from a learned potential's proposal. Each element's binding energies are tied to one measured line, so the functionals' agreement on their size shows little, and it's their changes between members that test them. The runs have a frozen core, and on our test molecules r²SCAN's 2p shifts of Al, Si, P and S were on average 6 to 7% larger than all-electron PySCF's, by up to 0.6 eV, and some metals' were off by as large a share or more. A small shift whose initial- and final-state parts nearly cancel can be off by a larger one. A member with unlike atoms of an element gives the sort that its note names. Unless the quantity names an element, that atom can be of another element from one member to the next, as the one that binds comes first. Outside metals each face has its own zero, its vacuum level, so a change of binding energy between faces includes that of their potentials, and spectra wouldn't show it as it stands. Members can differ in their site and coverage, and their own records have the known errors."], "members": [{"member": "bare β-Si₃N₄(0001)", "note": "1s of C in C6H18N3Ti, bonded to 3 H and N; counted from free Ti(NMe2)4's C bonded to 3 H and N (the mean of 8 such atoms, at 290.83 eV in r²SCAN, which lie from 290.77 to 290.88); its sort is unchecked against measurements", "r²SCAN": 0.27, "HSE06": 0.28, "PBEsol": 0.27}, {"member": "β-Si₃N₄(0001) with 6.0 OH and 6.0 NH per nm²", "note": "1s of C in C8H25N4Ti, bonded to 3 H and N; counted from free Ti(NMe2)4's C bonded to 3 H and N (the mean of 8 such atoms, at 290.83 eV in r²SCAN, which lie from 290.77 to 290.88); its sort is unchecked against measurements", "r²SCAN": -0.07, "HSE06": -0.07, "PBEsol": -0.08}], "agreement": {"margin": 0.1, "all methods": {"on_each_member's_sign": {"agree": 1, "disagree": 0, "too_close_to_tell": 1}, "on_each_pair's_order": {"agree": 1, "disagree": 0}}, "HSE06 against r²SCAN": {"on_each_member's_sign": {"agree": 1, "disagree": 0, "too_close_to_tell": 1}, "on_each_pair's_order": {"agree": 1, "disagree": 0}, "mean_difference": 0.005, "mean_absolute_difference_as_percent_of_the_mean_size": 2.9, "mean_absolute_difference_in_changes_between_members_as_percent_of_their_mean_size": 2.9}, "PBEsol against r²SCAN": {"on_each_member's_sign": {"agree": 1, "disagree": 0, "too_close_to_tell": 1}, "on_each_pair's_order": {"agree": 1, "disagree": 0}, "mean_difference": -0.005, "mean_absolute_difference_as_percent_of_the_mean_size": 2.9, "mean_absolute_difference_in_changes_between_members_as_percent_of_their_mean_size": 2.9}}}]}